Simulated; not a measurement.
{"formula": "Ag2Hg7P8I6", "space_group": "C2/m", "property": "spin–orbit splittings at the band edges", "method": {"name": "r²SCAN with spin–orbit coupling", "program": "dft", "known_error": "In our tests on 11 semiconductors with no atom heavier than tellurium, r²SCAN's split-off energies were typically 5% under the measured ones (in Carrier and Wei, arXiv:cond-mat/0403409), while its gaps are usually too narrow, and its spin splittings have had only one test against measurement (Sakano et al., arXiv:1205.3005)."}, "notes": ["The bands, and so the gap, were made self-consistent with spin–orbit coupling, with no atom moved.", "The crystal has an inversion, which with time reversal keeps every level twofold, so no band's spins are split.", "Coordinates of k are in the reciprocal axes of the conventional cell.", "The remaining notes are on the crystal's structure and ground state.", "r²SCAN+rVV10 puts Cu's and Ag's filled d levels too high, so such a compound's gap is typically 0.6 to 1.1 eV too narrow, and can close."], "values": {"r²SCAN_gap_without_the_coupling_eV": 0.95, "r²SCAN_gap_with_the_coupling_eV": 0.96, "valence_top_at": "near k = (0.04, 0.54, −0.5)", "conduction_bottom_at": "near k = (0.76, 0, −0.4)", "valence_spin_splitting_meV": 0, "valence_spin_splitting_coefficient_α_eV_Å": 0, "conduction_spin_splitting_meV": 0, "conduction_spin_splitting_coefficient_α_eV_Å": 0}, "structure": {"cell": {"a": 13.153, "b": 11.06, "c": 8.396, "beta": 102.2}, "sites": [["Ag", "4e", 0.25, 0.25, 0], ["Hg", "2c", 0, 0, 0.5], ["Hg", "4i", 0.2713, 0, 0.3702], ["Hg", "8j", 0.0486, 0.3183, 0.2652], ["P", "4i", 0.0852, 0, 0.2433], ["P", "4i", 0.4377, 0, 0.566], ["P", "8j", 0.0795, 0.1581, 0.0792], ["I", "4i", 0.3538, 0, 0.0342], ["I", "8j", 0.162, 0.1978, 0.6491]], "relaxed_in": "r²SCAN+rVV10", "starting_structure": "a measured one from the Crystallography Open Database"}, "ground_state": {"method": "r²SCAN+rVV10", "program": "dft", "energy_above_hull_meV_per_atom": 0, "magnetic_order": "none"}, "notes_on_the_results": {"notes": ["Without the coupling, neither edge is a threefold level that lies clear of the other bands, so no split-off energy is given."]}, "run_times": {"this_property": ["r²SCAN single point (23 atoms, 18 k-points): 16 s on 4 vCPUs (AMD EPYC).", "r²SCAN single point (23 atoms, 75 k-points): 16 s on 16 vCPUs (AMD EPYC).", "r²SCAN single point with band energies, 3 runs (23 atoms, 48 k-points): from 25 s (bands at 31 k-points) to 49 s (bands at 108 k-points) on 16 vCPUs (AMD EPYC), summing to 1.8 min.", "r²SCAN+SOC single point with band energies (23 atoms, 30 k-points, with a search for the band edges over many further k-points): 43 s on 16 vCPUs (AMD EPYC).", "Together these used 45 vCPU-minutes."]}}